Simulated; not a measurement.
{"formula": "SrMgZn2Ge2", "space_group": "P-3m1", "property": "optical response and colour of a metal", "method": {"name": "r²SCAN", "program": "dft", "known_error": "In our tests on 21 metals, its reflectance near 633 nm missed the measured one by 4 percentage points in the median, but by 19 to 28 in copper, TiN and AuAl₂, and in an earlier test by 38 in VN."}, "notes": ["The spectrum is that of independent particles, without local fields or spin–orbit coupling. The free electrons' damping isn't calculated, but taken as 0.1 eV. The transitions between bands are smeared by 0.1 eV, and their lifetimes, which would smooth peaks and dips, are left out.", "A reflectance is a flat surface's at normal incidence, and the colour is that of its mirror reflection in daylight. They and ε are means over polarisations. The film is free-standing and has that mean ε, and the sunlight is AM1.5G. The sphere is far smaller than the wavelength, and a value for a range is a mean over photon energy.", "The lowest plasmon is taken as the first energy at which ε₁ rises through zero with an ε₂ under 2, or under 5 if that zero is sharp. The strongest peak of energy loss can lie far higher. Over 8 eV ε₁ often grazes zero, so the plasmon can be many eV wide, and another zero could have counted. Its energy hasn't been tested against measurement."], "values": {"unscreened_plasma_energy_of_free_electrons_eV": 1.81, "least_unscreened_plasma_energy_over_polarisations_eV": 1.08, "polarisation_of_plasmon_and_onset": "across c", "lowest_plasmon_eV": 12.9, "interband_onset_eV": null, "reflectance_percent": {"450 nm": 59, "550 nm": 56, "633 nm": 52, "650 nm": 51}, "permittivity_at_633_nm": {"ε1": 19, "ε2": 22}, "interband_ε2": {"0.5 eV": 5.7, "0.75 eV": 12, "1 eV": 13, "1.25 eV": 13, "1.5 eV": 19, "2 eV": 23, "3 eV": 22, "5 eV": 5.7}, "colour_CIELAB": {"L*": 79, "a*": -1, "b*": -3, "C*": 3}, "sunlight_absorbed_by_an_opaque_piece_percent": 49, "daylight_through_a_10_nm_film_percent": 15, "width_of_hyperbolic_range_eV": 0.0, "absorption_of_a_small_sphere_in_water_um2_per_um3": {"400 to 700 nm": 8.7, "700 to 1350 nm": 2.5}, "mean_interband_ε2_from_800_to_2500_nm": 13}, "structure": {"cell": {"a": 4.271, "c": 7.896}, "sites": [["Sr", "1a", 0, 0, 0], ["Mg", "1b", 0, 0, 0.5], ["Zn", "2d", "1/3", "2/3", 0.3124], ["Ge", "2d", "1/3", "2/3", 0.7319]], "relaxed_in": "r²SCAN", "starting_structure": "a calculated one from the Alexandria database"}, "ground_state": {"method": "r²SCAN", "program": "dft", "energy_above_hull_meV_per_atom": 43, "magnetic_order": "none"}, "notes_on_the_results": {"notes": ["The free electrons' plasma energy is 1.81 eV (2.1 across c and 1.1 along c). The plasmon is given for light polarised across c, where the crystal conducts best. That polarisation's ε₁ first rises through zero at 0.42 eV, but with an ε₂ of 16 that is too damped to count as a plasmon. The lowest zero that is sharp, or has little loss, is the plasmon at 12.90 eV.", "Up to 8 eV, the mean ε₂ of the transitions between bands has a local peak of 32 at 2.5 eV. For light polarised across c, the ε₂ of the transitions between bands is already over 1 at 0.3 eV, the lowest energy that is looked at, so no onset is given. A clear window, in which it stays under 1 just above the plasmon, is looked for only where the plasmon lies under 5 eV.", "At 633 nm, depending on the polarisation, it reflects 50% across c and 55% along c, a contrast of 4 points by the unrounded values.", "The absorption of a small sphere of it in water has no strong, clear peak between 0.5 and 5 eV, but rises to 64 μm² per μm³ by 5 eV. The sphere's plasmon needs ε₁ near −3.5 and a small ε₂.", "From 2.70 eV to 2.99 eV, ε₁ is negative for one polarisation and positive for another, and that is the widest of several such stretches. But to count as hyperbolic it has to be larger in size than ε₂ in both, and no such range is 0.05 eV wide. Within that stretch it comes nearest at 2.76 eV, where ε is −2.9 + 34i across c and 1.2 + 16i along c."]}, "run_times": {"this_property": ["r²SCAN single point with independent-particle optics (6 atoms, 576 k-points, 79 bands, k·p interpolation between the k-points): 49 s on 4 vCPUs (AMD EPYC)."]}}